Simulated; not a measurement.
{"molecule": "Ag(dmae)", "what": "How (2-dimethylaminoethoxo)silver ionises, takes up an electron and breaks into ions, in the gas", "formula": "C4H10AgNO", "ligands": {"dmae": "2-dimethylaminoethoxo"}, "about": "Each species is calculated as one molecule in vacuum, in its lowest form found. Molecules are chosen to fill series, and some have never been made.", "series": ["The ions of M(dmae), in the gas", "The ions of AgX, in the gas", "Ions by the loss of dmae from M(dmae), in the gas", "Ions by the loss of X from AgX, in the gas"], "method": {"program": "PySCF 2.15.1, with density fitting. Our own code converges most of its orbitals, by direct minimisation, moves the atoms, and does some of its sums in a faster order.", "structures": "Relaxed in ωB97X-D3(BJ) and def2-TZVP (def2-SVP on C and H past 12 atoms), with core potentials beyond Kr, and with diffuse s and p functions for an anion. Differences of its forces gave the harmonic vibrations. Hirshfeld's charges and spins rest on spherical, spin-restricted Hartree–Fock atoms in their ground configurations, with fractional fillings.", "search": "A neutral's shapes, conformers and spins were searched with the learned potential OrbMol-v2, and then with DFT. Each ion was relaxed in its likely spins, first in def2-SVP, from the neutral's structure, from forms that the potential proposed and, with up to 8 atoms, from stretched and bent ones. It's the lowest form that any start reached, even if its bonds changed. Other isomers weren't searched for, and may lie lower. dmae⁺ was also given a start with a hydrogen moved on to its N. For dmae⁺, a low form with other bonds that the search had passed over was then tried in ωB97M-V. Whatever its spin, such a further form is given only if, with the shared terms, it's over 0.05 eV below the first in ωB97M-V, and below it in another functional too.", "energies": "Differences of single points on those structures, with all electrons and scalar relativity (X2C), in x2c-TZVPPall with diffuse s, p and d functions (on H, x2c-TZVPall with a diffuse s). Each electronic state is the lowest found in ωB97X-D3(BJ), and the other methods start from it. Open shells are unrestricted, and so is a singlet where that was found to lower it. The main method is ωB97M-V, whose VV10 term is added after convergence, and B2GP-PLYP is a double hybrid. Each species has the spin that is lowest in ωB97M-V, unless all three other functionals put another lower. PBE0, and r²SCAN more so, tend to spread a hole or an extra electron too widely, which makes such ions too stable. An anion counts only if it holds its electron, in ωB97M-V and at its own structure, since the energy of one that doesn't depends on the basis.", "CCSD(T)": "On BHandHLYP's determinant of the same state, in x2c-QZVPPall with diffuse s to f functions (on H, x2c-TZVPPall with diffuse s and p). The empty orbitals are cut to the natural ones with fillings over about 10⁻⁴, and MP2 adds the rest. The valence is correlated, with the outer core of groups 1 to 12 and the filled d shell of groups 13 and 14. It isn't extrapolated to a complete basis.", "shared_terms": "Every method's value includes the same spin–orbit shift, from two-component X2C with Boettger's screening, in a split-valence basis, with 30% exact and 70% non-collinear Slater exchange, whose spin part is scaled where a transition metal's spin would otherwise change. In tests that scaling itself lowered a state by up to 0.14 eV (2% of an ionisation energy), and which states had it isn't recorded. The shift can also miss much of a degenerate level's lowering, which matters most in small radicals of heavy metals. Adiabatic values and thresholds are for 0 K, with the same unscaled zero-point energies. Vertical ones have none. An affinity is positive where the anion lies below the neutral.", "neutrals_whose_search_was_refined_in_PBE0-D3(BJ)_in_dft": ["Ag(dmae)", "dmae"]}, "checks_against_measurements": ["On 24 measured vertical ionisation energies of transition metals' compounds (d⁰ and d¹⁰ halides and oxides, metallocenes and two carbonyls), ωB97M-V is off by a mean of 0.22 eV (2.3%), which passes the limit of 5% that was set beforehand, as do its trends. It had no case like this one, so this counts as unchecked.", "On 23 measured adiabatic ionisation energies of transition metals' compounds (small oxides, carbonyls, Cp compounds and three monofluorides), ωB97M-V is off by a mean of 0.22 eV (2.9%), which passes the limit of 5% that was set beforehand, as do its trends. It had no case like this one, so this counts as unchecked.", "On 36 measured adiabatic electron affinities of transition metals' compounds (mostly oxides and carbonyls, with only two halides), ωB97M-V is off by a mean of 0.20 eV (9.8%), which passes the limit of 12% that was set beforehand, as do its trends. It had no case like this one, so this counts as unchecked.", "On 14 measured vertical detachment energies (two thirds of them of metal halides' closed-shell anions), ωB97M-V is off by a mean of 0.13 eV (2.7%), but that is too few to judge. It gave no value for 1 more. Its mean signed error is -2.0%, and its largest is 0.22 eV. Its differences between related molecules are 17% off, and 5 of the 5 that are clearly not zero have the right sign. The other methods' mean errors are PBE0-D3(BJ) 11.1% on 14, r²SCAN-D4 15.0% on 14, B2GP-PLYP-D3(BJ) 5.4% on 14, CCSD(T) 1.2% on 14.", "On 16 measured thresholds of dissociative ionisation (of halomethanes, three hydrides and three carbonyls), ωB97M-V is off by a mean of 0.25 eV (2.1%), which passes the limit of 3% that was set beforehand, as do its trends. It had no case like this one, so this counts as unchecked.", "Vertical affinities and the other thresholds have no check of their own."], "check_of_the_search": "120 of these molecules, of up to 25 atoms, were drawn at random and calculated again from other starts, with twice the search. Of 63 main-group ones, 59 kept their ionisation energies and adiabatic affinity within 0.05 eV (about 0.5% of an ionisation energy), and in 1 a value changed by over 0.2 eV or only one search found the ion. Of 57 with a transition metal, 54 kept their ionisation energies and adiabatic affinity within 0.05 eV (about 0.5% of an ionisation energy), and in none a value changed by over 0.2 eV or only one search found the ion.", "check_in_a_second_code": "Psi4 1.11 repeated ωB97M-V's single points for 56 small molecules drawn at random, from its own first guess and with no search for the electronic state. Of 99 adiabatic ionisation energies and affinities, 88 agree within 0.02 eV (about 0.2% of an ionisation energy, or 1% of an affinity), and 9 differ by over 0.1 eV. In 8 of those Psi4's total energies are the higher, as they would be if it stopped in a higher state. The median difference is 0.3 meV. ", "doubts": ["Some of these results are doubtful; see the notes after them."], "ionisation": {"vertical_ionisation_energy": {"eV": {"ωB97M-V": 7.45, "PBE0-D3(BJ)": 7.28, "r²SCAN-D4": 7.18, "B2GP-PLYP-D3(BJ)": 7.59, "CCSD(T)": 7.62}, "agreement": "They agree on its sign, and span 0.44 eV (6% of ωB97M-V's).", "of_which_eV": {"spin–orbit": 0.0}}, "adiabatic_ionisation_energy": {"eV": {"ωB97M-V": 7.15, "PBE0-D3(BJ)": 7.08, "r²SCAN-D4": 7.12, "B2GP-PLYP-D3(BJ)": 7.25, "CCSD(T)": 7.32}, "agreement": "They agree on its sign, and span 0.24 eV (3% of ωB97M-V's).", "of_which_eV": {"zero-point": -0.02, "spin–orbit": 0.0}}, "the_ion's_relaxation_from_the_neutral's_structure_in_ωB97M-V_eV": -0.28, "the_orbital_that_is_emptied_in_ωB97M-V": {"percent_on": {"O 2p": 72, "H 1s": 12, "Ag 4d": 6}, "rms_radius_Å": 1.5, "without_that_electron_it_is_a": "doublet"}}, "attachment": {"vertical_electron_affinity": {"eV": {"ωB97M-V": 0.49, "PBE0-D3(BJ)": 0.63, "r²SCAN-D4": 0.75, "B2GP-PLYP-D3(BJ)": 0.58, "CCSD(T)": 0.63}, "agreement": "They agree on its sign, and span 0.26 eV (53% of ωB97M-V's).", "of_which_eV": {"spin–orbit": 0.0}}, "adiabatic_electron_affinity": {"the_ion_is": "rearranged", "eV": {"ωB97M-V": 0.82, "PBE0-D3(BJ)": 0.97, "r²SCAN-D4": 1.06, "B2GP-PLYP-D3(BJ)": 0.87, "CCSD(T)": 0.9}, "agreement": "They agree on its sign, and span 0.24 eV (29% of ωB97M-V's).", "of_which_eV": {"zero-point": 0.06, "spin–orbit": 0.0}}, "anion's_vertical_detachment_energy": {"the_ion_is": "rearranged", "eV": {"ωB97M-V": 1.35, "PBE0-D3(BJ)": 1.45, "r²SCAN-D4": 1.54, "B2GP-PLYP-D3(BJ)": 1.44, "CCSD(T)": 1.5}, "agreement": "They agree on its sign, and span 0.19 eV (14% of ωB97M-V's).", "of_which_eV": {"spin–orbit": 0.0}}, "the_ion's_relaxation_from_the_neutral's_structure_in_ωB97M-V_eV": -0.27, "the_extra_electron's_orbital_in_the_relaxed_anion_in_ωB97M-V": {"percent_on": {"Ag 5s": 75, "O 2p": 8, "beyond the free atoms' filled and partly filled shells": 13}, "rms_radius_Å": 2.3, "without_that_electron_it_is_a": "singlet"}, "notes": ["Ag(dmae)⁻ has 1 stretched or broken Ag–N bond (4.33 Å).", "A spectrum is unlikely to show the adiabatic value, since that form is so unlike the neutral, and a barrier may lie between them.", "In the search's def2-SVP, the lowest form with the neutral's bonds is a doublet 0.1 eV higher, which may not be a minimum."]}, "breaking": {"a_threshold_is": "The least energy that an electron has to bring, for two parts at rest in their lowest forms. An ion can appear later than that, since no barrier or rate of breaking is calculated, and attachment happens only at the molecule's resonances, which aren't calculated either. A negative threshold means that the step gives out energy. To break a bond into neutrals or an ion pair, an electron usually has to excite the molecule first, which can take several eV more than the energy given. Only the breaks that are listed were calculated, and another, such as one within a ligand or the loss of H2 or HX, may need less.", "breaks": [{"parts": [{"species": "Ag", "name": "silver atom", "spins": {"Ag": "doublet", "Ag⁺": "singlet", "Ag⁻": "singlet"}, "in_ωB97M-V_eV": {"adiabatic ionisation energy": 7.26, "adiabatic electron affinity": 1.09}}, {"species": "dmae", "name": "2-dimethylaminoethoxyl radical", "spins": {"dmae": "doublet", "dmae⁺": "singlet", "dmae⁻": "singlet"}, "in_ωB97M-V_eV": {"adiabatic ionisation energy, to dmae⁺ (rearranged)": 4.69, "adiabatic electron affinity": 1.74}, "notes": ["dmae⁺ has 1 stretched or broken C–H bond (2.31 Å) and 1 new N–H contact at a bonding distance (1.03 Å).", "In the search's def2-SVP, the lowest form with the neutral's bonds is a triplet 3.1 eV higher, which may not be a minimum."]}], "thresholds": [{"bond dissociation energy at 0 K": "Ag(dmae) → Ag + dmae", "eV": {"ωB97M-V": 2.28, "PBE0-D3(BJ)": 1.89, "r²SCAN-D4": 1.9, "B2GP-PLYP-D3(BJ)": 2.29, "CCSD(T)": 2.35}, "agreement": "They agree on its sign, and span 0.46 eV (20% of ωB97M-V's).", "of_which_eV": {"zero-point": -0.08, "spin–orbit": 0.01}}, {"dissociative ionisation": "e⁻ + Ag(dmae) → Ag⁺ + dmae + 2 e⁻", "eV": {"ωB97M-V": 9.54, "PBE0-D3(BJ)": 9.52, "r²SCAN-D4": 9.69, "B2GP-PLYP-D3(BJ)": 9.85, "CCSD(T)": 9.91}, "agreement": "They agree on its sign, and span 0.39 eV (4% of ωB97M-V's).", "of_which_eV": {"zero-point": -0.08, "spin–orbit": 0.01}, "dissociation_energy_of_Ag(dmae)⁺_into_these_in_ωB97M-V_eV": 2.39}, {"dissociative ionisation": "e⁻ + Ag(dmae) → Ag + dmae⁺ (rearranged) + 2 e⁻", "eV": {"ωB97M-V": 6.96, "PBE0-D3(BJ)": 6.78, "r²SCAN-D4": 6.97, "B2GP-PLYP-D3(BJ)": 6.85, "CCSD(T)": 6.95}, "agreement": "They agree on its sign, and span 0.19 eV (3% of ωB97M-V's).", "of_which_eV": {"zero-point": 0.05, "spin–orbit": 0.01}, "dissociation_energy_of_Ag(dmae)⁺_into_these_in_ωB97M-V_eV": -0.18}, {"dissociative attachment": "e⁻ + Ag(dmae) → Ag⁻ + dmae", "eV": {"ωB97M-V": 1.19, "PBE0-D3(BJ)": 0.77, "r²SCAN-D4": 0.68, "B2GP-PLYP-D3(BJ)": 1.14, "CCSD(T)": 1.07}, "agreement": "They agree on its sign, and span 0.51 eV (43% of ωB97M-V's).", "of_which_eV": {"zero-point": -0.08, "spin–orbit": 0.0}, "dissociation_energy_of_Ag(dmae)⁻_into_these_in_ωB97M-V_eV": 2.0}, {"dissociative attachment": "e⁻ + Ag(dmae) → Ag + dmae⁻", "eV": {"ωB97M-V": 0.54, "PBE0-D3(BJ)": 0.32, "r²SCAN-D4": 0.4, "B2GP-PLYP-D3(BJ)": 0.47, "CCSD(T)": 0.52}, "agreement": "They agree on its sign, and span 0.22 eV (41% of ωB97M-V's).", "of_which_eV": {"zero-point": -0.13, "spin–orbit": 0.01}, "dissociation_energy_of_Ag(dmae)⁻_into_these_in_ωB97M-V_eV": 1.35}, {"ion pair": "e⁻ + Ag(dmae) → Ag⁻ + dmae⁺ (rearranged) + e⁻", "eV": {"ωB97M-V": 5.88, "PBE0-D3(BJ)": 5.66, "r²SCAN-D4": 5.75, "B2GP-PLYP-D3(BJ)": 5.7, "CCSD(T)": 5.67}, "agreement": "They agree on its sign, and span 0.22 eV (4% of ωB97M-V's).", "of_which_eV": {"zero-point": 0.05, "spin–orbit": 0.0}}]}], "notes": ["In ωB97M-V the lowest dissociative ionisation here is e⁻ + Ag(dmae) → Ag + dmae⁺ (rearranged) + 2 e⁻, at 6.96 eV. It's the lowest in the other methods too.", "Of the thresholds given, the lowest whose ion keeps its own bonds is e⁻ + Ag(dmae) → Ag⁺ + dmae + 2 e⁻, at 9.54 eV.", "In ωB97M-V the form found of Ag(dmae)⁺ lies 0.18 eV above Ag and dmae⁺ (rearranged), so it's at best metastable, and a loose complex of those would be lower.", "In ωB97M-V the lowest dissociative attachment here is e⁻ + Ag(dmae) → Ag + dmae⁻, at 0.54 eV. It's the lowest in the other methods too."]}, "structures": [{"species": "Ag(dmae)", "spin": "singlet", "in_ωB97X-D3(BJ)": {"parts": [{"part": "Ag", "count": 1, "Hirshfeld_charge_e": 0.37}, {"part": "dmae", "count": 1, "distances_Å": {"Ag–O": 2.103, "Ag–N": 2.384}, "Hirshfeld_charge_e": -0.37}], "angles_degrees": {"N–Ag–O": [84]}, "zero_point_energy_eV": 3.925, "atoms_Å": "Ag 0.000 0.000 0.000; O -1.208 -1.099 1.325; C -2.395 -0.420 1.508; C -2.893 0.357 0.272; N -1.937 1.371 -0.229; C -1.827 2.503 0.692; C -2.317 1.833 -1.562; H -2.355 0.290 2.370; H -3.224 -1.122 1.754; H -3.047 -0.367 -0.545; H -3.867 0.843 0.489; H -2.799 3.022 0.815; H -1.492 2.154 1.678; H -1.092 3.226 0.306; H -1.576 2.558 -1.934; H -3.312 2.323 -1.558; H -2.354 0.981 -2.255"}}, {"species": "Ag(dmae)⁺", "spin": "doublet", "⟨S²⟩_in_ωB97M-V": 0.75, "starts_relaxed": {"by the learned potential": 18, "by DFT": 2}, "in_ωB97X-D3(BJ)": {"parts": [{"part": "Ag", "count": 1, "Hirshfeld_charge_e": 0.57, "Hirshfeld_spin": 0.01}, {"part": "dmae", "count": 1, "distances_Å": {"Ag–O": 2.41, "Ag–N": 2.265}, "Hirshfeld_charge_e": 0.43, "Hirshfeld_spin": 0.99}], "angles_degrees": {"N–Ag–O": [78]}, "zero_point_energy_eV": 3.902, "atoms_Å": "Ag 0.000 0.000 0.000; O -1.279 -1.219 1.638; C -2.498 -0.598 1.742; C -2.947 0.173 0.501; N -1.948 1.155 0.025; C -1.861 2.314 0.939; C -2.313 1.621 -1.331; H -2.409 0.050 2.646; H -3.257 -1.347 2.051; H -3.124 -0.548 -0.312; H -3.910 0.674 0.713; H -2.836 2.826 1.015; H -1.547 1.996 1.942; H -1.119 3.027 0.555; H -1.562 2.338 -1.688; H -3.299 2.118 -1.322; H -2.353 0.768 -2.022"}}, {"species": "Ag(dmae)⁻", "spin": "doublet", "⟨S²⟩_in_ωB97M-V": 0.75, "starts_relaxed": {"by the learned potential": 14, "by DFT": 3}, "in_ωB97X-D3(BJ)": {"parts": [{"part": "Ag", "count": 1, "Hirshfeld_charge_e": -0.31, "Hirshfeld_spin": 0.9}, {"part": "dmae", "count": 1, "distances_Å": {"Ag–O": 2.173, "Ag–N": 4.328}, "Hirshfeld_charge_e": -0.69, "Hirshfeld_spin": 0.1}], "angles_degrees": {"N–Ag–O": [44]}, "zero_point_energy_eV": 3.868, "atoms_Å": "Ag 0.000 0.000 0.000; O 1.336 -1.701 -0.209; C 2.562 -1.494 -0.794; C 3.491 -0.491 -0.084; N 4.051 -0.952 1.189; C 5.084 -0.052 1.657; C 3.029 -1.131 2.213; H 3.141 -2.449 -0.867; H 2.484 -1.115 -1.848; H 4.347 -0.278 -0.752; H 2.933 0.466 0.054; H 5.523 -0.436 2.594; H 5.890 0.029 0.909; H 4.702 0.977 1.860; H 2.573 -0.162 2.519; H 3.481 -1.599 3.106; H 2.224 -1.762 1.813"}}], "notes_on_the_results": {"doubts": ["ωB97M-V is 0.37 eV from CCSD(T) for e⁻ + Ag(dmae) → Ag⁺ + dmae + 2 e⁻, so the main value is unsure."]}, "run_times": ["ωB97X-D3(BJ) relaxations of a neutral species, with its vibrations, and its single points in four functionals and with spin–orbit coupling, and its ions at that structure, its Hartree–Fock orbitals and its dipole in small fields, in PySCF, 2 runs (16 to 17 atoms): 674 to 694 s each on 8 vCPUs (AMD EPYC).", "CCSD(T) in a quadruple-zeta basis, in PySCF, 6 runs (17 atoms): 2,344 to 14,820 s each on 32 vCPUs (AMD EPYC, Intel Xeon).", "search over the ions' shapes, conformers and spins, with the learned potential OrbMol-v2, 2 runs (16 to 17 atoms): 42 to 144 s each on 4 vCPUs (AMD EPYC).", "ωB97X-D3(BJ) relaxations of a cation, with its vibrations, and its single points in four functionals and with spin–orbit coupling, in PySCF, 2 runs (16 to 17 atoms): 469 to 1,218 s each on 8 vCPUs (AMD EPYC, Intel Xeon).", "ωB97X-D3(BJ) relaxations of an anion, with its vibrations, and its single points in four functionals and with spin–orbit coupling, in PySCF, 2 runs (16 to 17 atoms): 386 to 889 s each on 8 vCPUs (AMD EPYC).", "ωB97X-D3(BJ) relaxations of a neutral species, with its vibrations, and its single points in four functionals and with spin–orbit coupling, and its ions at that structure, its Hartree–Fock orbitals and its dipole in small fields, in PySCF (1 atoms): 47 s on 4 vCPUs (AMD EPYC).", "CCSD(T) in a quadruple-zeta basis, in PySCF, 3 runs (1 atoms): 10 to 39 s each on 4 vCPUs (AMD EPYC).", "ωB97X-D3(BJ) relaxations of a cation, with its vibrations, and its single points in four functionals and with spin–orbit coupling, in PySCF (1 atoms): 18 s on 4 vCPUs (AMD EPYC).", "ωB97X-D3(BJ) relaxations of an anion, with its vibrations, and its single points in four functionals and with spin–orbit coupling, in PySCF (1 atoms): 31 s on 4 vCPUs (AMD EPYC).", "CCSD(T) in a quadruple-zeta basis, in PySCF, 6 runs (16 atoms): 295 to 1,180 s each on 16 vCPUs (AMD EPYC, Intel Xeon).", "ωB97X-D3(BJ) relaxations of a cation, with a single point in ωB97M-V, in PySCF (16 atoms): 28 s on 4 vCPUs (AMD EPYC)."]}